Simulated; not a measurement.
{"formula": "C16H12N2", "space_group": "P2_1/c", "property": "relaxed structure and formation energy", "method": {"name": "r²SCAN+rVV10", "program": "dft", "known_error": "On molecular and organic crystals with hydrogen in our tests, none with a Hubbard U, it put 14 formation energies 0.1 eV per atom below their measured enthalpies, and made volumes 5% too small, on average. Its competing phases and elements may have used any of our builds. Put on one zero, their energies agreed within 0.13 meV per atom in nine of ten, but about one magnetic run in fifty ended in another state."}, "notes": ["The hull is built from a list of measured and predicted phases of these elements, in the same method. Most of those were relaxed by a learned potential and then loosely by DFT, which in a few left the potential's cell as it was.", "The formation energy leaves out zero-point energy, which matters with so much hydrogen.", "The cohesive energy is relative to free atoms, and not to free molecules.", "An organic compound can lie far above the hull and still keep, since its bonds change only over high barriers.", "The groups are judged by their atoms' distances, and leave out bonds to metals.", "A label such as C1 counts that element's sites, in the structure's order.", "The formation energy is relative to graphite, H₂ molecules and N₂ molecules.", "Our list of phases has no other structure of this formula, so none was compared.", "In a crystal of molecules, the gap in r²SCAN+rVV10 was typically 35 to 45% narrower than by G₀W₀ in our tests."], "values": {"formation_energy_eV_per_atom": -0.022, "energy_above_hull_meV_per_atom": 139, "cohesive_energy_eV_per_atom": 5.39, "band_gap_eV": 2.42, "gap_is_direct": true, "least_direct_gap_eV": 2.42, "density_g_per_cm3": 1.48, "volume_Å3_per_atom": 8.67, "magnetic_order": "none", "covalent_groups_of_non_metals_per_formula_unit": {"C16H12N2": 1}, "dimensions_of_bonding": 0, "is_polar": false, "nearest_neighbours_Å": {"C–H": 1.08, "C–N": 1.31, "C–C": 1.39}, "neighbours": {"C1, C2 and C3": "1 H at 1.08 to 1.09 Å and 2 C at 1.39 to 1.40 Å (C–C–C 120 to 122°)", "C4 and C8": "1 N at 1.31 to 1.38 Å and 2 C at 1.40 to 1.49 Å", "C5 and C7": "3 C at 1.40 to 1.45 Å", "C6": "3 H (2 at 1.09 and 1 at 1.10 Å) and 1 C at 1.49 Å", "H1, H2, H3, H4, H5 and H6": "1 C at 1.08 to 1.10 Å", "N": "2 C at 1.31 and 1.38 Å (119° apart)"}, "lowest_mixture_of_other_formulas": [{"formula": "C", "share_of_atoms": 0.483}, {"formula": "NH3", "space_group": "P2_13", "share_of_atoms": 0.267, "formation_energy_eV_per_atom": -0.365, "structure_is_from": "the Materials Project"}, {"formula": "CH4", "space_group": "I-43m", "share_of_atoms": 0.25, "formation_energy_eV_per_atom": -0.258, "structure_is_from": "the Materials Project"}], "energy_above_that_mixture_meV_per_atom": 139}, "structure": {"cell": {"a": 3.825, "b": 15.238, "c": 9.082, "beta": 100.8}, "sites": [["C", "4e", 0.0067, 0.0372, 0.2041], ["C", "4e", 0.0497, 0.6176, 0.7679], ["C", "4e", 0.0861, 0.0498, 0.8286], ["C", "4e", 0.243, 0.059, 0.3357], ["C", "4e", 0.2861, 0.5984, 0.9012], ["C", "4e", 0.351, 0.7418, 0.4765], ["C", "4e", 0.3809, 0.51, 0.9337], ["C", "4e", 0.4427, 0.664, 0.0086], ["H", "4e", 0.0283, 0.1849, 0.76], ["H", "4e", 0.0631, 0.7321, 0.4569], ["H", "4e", 0.1039, 0.5894, 0.3714], ["H", "4e", 0.2713, 0.0647, 0.9313], ["H", "4e", 0.4407, 0.7199, 0.3747], ["H", "4e", 0.4728, 0.7015, 0.571], ["N", "4e", 0.3354, 0.1453, 0.3672]], "relaxed_in": "r²SCAN+rVV10", "before_relaxation": {"source": "a measured one from the Crystallography Open Database", "space_group": "P2_1/c", "cell": {"a": 4.025, "b": 15.515, "c": 9.145, "beta": 101.23}, "sites": [["C", "4e", 0.0092, 0.0377, 0.2128], ["C", "4e", 0.0491, 0.6138, 0.7729], ["C", "4e", 0.086, 0.0469, 0.8198], ["C", "4e", 0.2413, 0.0585, 0.3403], ["C", "4e", 0.2865, 0.5964, 0.9025], ["C", "4e", 0.3585, 0.7452, 0.4767], ["C", "4e", 0.3793, 0.5102, 0.9351], ["C", "4e", 0.4452, 0.6613, 0.0075], ["H", "4e", 0.011, 0.175, 0.748], ["H", "4e", 0.106, 0.737, 0.461], ["H", "4e", 0.113, 0.579, 0.352], ["H", "4e", 0.256, 0.059, 0.912], ["H", "4e", 0.445, 0.726, 0.384], ["H", "4e", 0.476, 0.714, 0.562], ["N", "4e", 0.3324, 0.1442, 0.3709]]}}, "measured": ["Measured at 295 K: a = 4.025 Å, b = 15.515 Å, c = 9.145 Å and β = 101.23° (Acta Crystallographica B, 1999; COD 2003030). The relaxed volume is 7.2% smaller. In the measured cell, the relaxed fractional coordinates put every atom but H within 0.10 Å of its measured place, and every H within 0.25 Å. A measured place of H is often rough, above all where it was found with X-rays, which hardly see H and put it too near the atom that it is bonded to."], "notes_on_the_results": {"notes": ["DFT reaches this structure both by itself and after a learned potential has taken the relaxation's first steps. No distortion of lower symmetry was looked for, except any that an order of spins or orbitals brings, so the crystal may be unstable against one.", "Its volume ends 7% smaller than in the measured structure from which it began. The calculation leaves out thermal and zero-point expansion.", "The strongest bonds, judged by their lengths, form separate C₁₆H₁₂N₂ groups, and the shortest contact between those is H–H at 2.23 Å. Between atoms other than H it is C–C at 3.37 Å.", "No moments survive from a start with parallel spins.", "The band gap is direct, at Γ."]}, "run_times": {"relaxation_and_ground_state": ["The learned potential PET-MAD, first guess at the structure, which DFT may not use (60 atoms): 26 s on 4 vCPUs (AMD EPYC).", "r²SCAN+rVV10 single point, 2 runs (60 atoms, spin-polarised): 6 s (20 k-points) and 11 s (16 k-points) on 16 vCPUs.", "r²SCAN+rVV10 relaxation, 5 runs (60 atoms): from 7 s (12 k-points, 6 steps) to 24 s (80 k-points, 2 steps) on 16 vCPUs, summing to 97 s.", "r²SCAN+rVV10 single point with band energies, 2 runs (60 atoms, 20 k-points): 8 s (bands at 58 k-points) and 10 s (bands at 21 k-points) on 16 vCPUs.", "Together these used 37 vCPU-minutes."]}}